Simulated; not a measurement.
{"defect": "a dangling bond on Ge, backed by three Ge", "passivant": "H", "place": "0.4 Å into the Ge from interface 1, the upper (001) face of Ge under HfO₂", "stack": "HfO₂ on Ge(001)", "series": ["one dangling bond's passivants (at H94, a dangling bond on Ge, backed by three Ge) in a stack of HfO₂ on Ge(001), by the passivant", "H on the dangling bonds in a stack of HfO₂ on Ge(001)"], "model": "The clean cell has 215 atoms and is 11.4 × 11.4 Å in the plane. It repeats 15 Å of Ge and 13 Å of amorphous HfO₂, with no vacuum. The cell is a periodic stack of 15 Å of Ge(001), at its own r²SCAN lattice in the plane, and 13 Å of amorphous HfO₂, of about 10.0 g/cm³. The channel's two faces have 24 Ge–O and 4 Ge–H bonds, and 2 Ge–Ge between their own atoms. The film has just enough oxygen to close every shell. The learned potentials NEP89 and PET-MAD melted the film and cooled it over about 160 ps, with restraints that kept the faces' chosen bonds, the layers and a small dipole, and kept it from crystallising. It was chosen from several such quenches for a clean gap and a weak field in the channel, in r²SCAN. r²SCAN made and undid 12 defects in it, to let it settle, and relaxed its atoms and its period. A real interface has many local structures, and this is only one model.", "method": "Plane-wave PAW DFT in our DFT code, with waves that fade out about a cutoff of 510 eV and end at 561, the one k-point (¼, ¼, ¼) and 0.01 eV of Gaussian smearing. The meta-GGA r²SCAN and the screened hybrid HSE06 each relaxed all the atoms, at a fixed lattice. The learned potential PET-MAD, which knows no charge, relaxed 10 starts of the bare defect and 12 with the passivant, and proposed their forms. Rough neutral single points, and then the relaxed states' orbitals, suggested which charges could be stable with the Fermi level between about -1.6 and 2.5 eV on HSE06's scale below. No charge past ±4 was tried, nor past ±2 in a cell that differs from the clean one only by an O atom or an added H. r²SCAN relaxed the likeliest forms, and any that were built by rule, with the charge +1, 0 or −1 when bare and 0 with the passivant. In each charge that the passivated one held, it also relaxed any new form among the lowest two that another learned potential found from those forms and 32 or more distortions. HSE06 relaxed the lowest of them, and further starts. Each charge's lowest state was then solved again with a free spin and a search for lower electronic states. A charge counts only if it stays at the defect, and its periodic images are removed by this study's own solution of Komsa and Pasquarello's model for layered dielectrics. The single points are only of the charges that HSE06 holds. So small a cell can't show a shallow level. A layer's band edges are calculated apart, in the same functional on a k-mesh, and lined up by the potential at its inner atoms. They are the bulk material's, and lack a thin layer's confinement, though a monolayer's are those of the lone sheet. A crystal's have r²SCAN's shift from spin–orbit coupling, which nothing else has, and a glass's lie in the tails of its bands. No energy has vibrations or temperature.", "known_errors": "Against 10 measured activation energies of H₂'s reaction with dangling bonds and of the H's loss, with zero-point terms, HSE06 was 0.35 eV off on average (16% of their size). That missed our marks, but beat predicting no change between like cases. The others' mean misses were: HISS 0.36 eV (17%), r²SCAN 0.39 eV (18%). At the Si and Ge of a channel, its barriers counted from H₂ in the gas were on average 0.33 eV too low (21%), and its energies to free an H atom 0.48 eV too high (18%). Some of the measured barriers count from H₂ dissolved in the oxide, which could move that first error by 0.1 eV (6%) either way. Those are all in Si, SiGe, SiC or SiO₂, and no other material's, passivant's or step's energy was checked. r²SCAN's anharmonic X–H stretches were on average 2.6% from 12 measured ones, some of them on free surfaces. That failed our check, as it did no better between like cases than predicting no change. Against 10 measured levels of dangling bonds at Si and SiC under SiO₂, HSE06 was 0.58 eV off on average (28% of the gap). That failed our check, as it did no better between like cases than predicting no change. On Si its +1/0 levels were on average 0.31 eV too low (28%), and its 0/−1 levels 0.13 eV too high (12%). On SiC those of a C adatom over a second-layer C, which may not be the measured centre, were 2.01 eV too high (62%). Against 46 measured levels of main-group defects in bulk crystals, placed in the middle of such stacks' channels, HSE06 gave a value for 43, and was 0.13 eV off on average (7% of the gap). That missed our marks, but beat predicting no change between like cases. Against 24 measured levels of transition metals placed likewise, HSE06 was 0.18 eV off on average (13% of the gap). That passed our check. Against 9 measured levels in insulators, which are less surely assigned, HSE06 gave a value for 7, and was 0.54 eV off on average (8% of the insulator's calculated gap), mostly too low. That missed our marks, but beat predicting no change between like cases. Against 36 measured valence offsets at insulators, HSE06 was 0.73 eV off on average (36% of their size), mostly too low. That missed our marks, but beat predicting no change between like cases. HSE06's isotropic hyperfine couplings were a median of 22% from 9 measured ones. That missed our marks, but beat predicting no change between like cases. This stack's HSE06 barrier for holes from Ge into amorphous HfO₂, as a mean over its interfaces, is 0.86 eV (32%) under the median of 6 laboratories' measurements, which span 0.6 eV. This stack's HSE06 barrier for electrons from Ge into amorphous HfO₂, as a mean over its interfaces, is 1.05 eV (53%) over the median of 3 laboratories' measurements. A 4×4 k-mesh moved r²SCAN's formation energies of seven defects by up to 0.03 eV (about 1%) in a stack on Si that is 12 Å wide, and a Si vacancy's by 0.18 eV (about 5%) in one of 11 Å. The search for forms had one round unless the method says two, and it can miss a lower one, above all in a glass. After one round, a harder search put some charge over 0.1 eV lower in r²SCAN in 18 of 70 random defects, by 0.55 eV on average (19% of those formation energies) and up to 1.3. After two, a third round did so in 8 of 50 others, by 0.47 eV on average (23% of those formation energies) and up to 1.0. A state with fewer than two unpaired electrons had our DFT code's light search for lower electronic states, and its standard one lowered none of 180 such states. In 139 defects, VASP's r²SCAN levels on the same structures differed by 0.02 eV on average (0.8% of the first layer's HSE06 gap). In 73 cases drawn at random, a wider search from another seed found a passivated form over 0.1 eV lower in r²SCAN for 21, by up to 3.44 eV (74% of its binding energy). In 69 cases, VASP's r²SCAN binding energy on the same structures differed by 0.03 eV on average (0.5%).", "notes": ["The passivated site is the clean stack's own, which was built round this H.", "In each charge the search preferred forms in which the passivant stays as a cap on that atom. One with other bonds can be lower.", "The lone interstitial: In HSE06's charge +1 it brings the new bonds Ge42–H216, Ge53–H216, O125–Hf202 and Hf131–O198. In HSE06's charge −1 it brings the new bond Ge29–H216. In charge +1 the atoms ended in different forms in HSE06 and r²SCAN, so part of their difference is one of structure.", "Bare: In r²SCAN charge +1 lies 1.03 eV lower, by its relaxation alone, once the defect has moved to a site nearby, which isn't counted here.", "Bare: In charge −1 the atoms ended in different forms in HSE06 and r²SCAN, so part of their difference is one of structure.", "Bare: At a level outside the gap of Ge, one of the two charges would in time give its carrier to those bands. It stays at the defect here, since this thin cell's gap is wider or its own atoms hold it.", "With the passivant: No other charge was run, as no form had an orbital at the defect that could take one in that range. This cell can't show a shallow level.", "With the passivant: The defect may have further levels in its own layer's wider gap, since a charge whose orbital lies in the bands of Ge can't be kept on it here."], "conventions": "Edges, levels and orbitals count from each functional's own valence edge of Ge, where that layer comes nearest to the bare defect, though a lone interstitial inside that layer counts from the edge at its own place. A built-in field makes that edge vary with depth, which moves any energy that changes the charge. A binding energy is what it takes to remove the passivant, and a reaction energy is negative where passivation gives energy off. An energy at an edge or at mid-gap has the Fermi level there in Ge, and each defect in its lowest held charge. Atoms keep their numbers in the clean stack, added ones follow those, and z runs across the layers. Each near atom is at its periodic image nearest the defect, so a bond may cross the cell's edge. An IAO charge is an atom's charge in our DFT code's intrinsic atomic orbitals.", "band_edges_eV": {"HSE06": {"Ge": {"valence": 0.0, "conduction": 0.67}, "amorphous HfO₂": {"valence": -1.88, "conduction": 3.67}}, "HISS": {"Ge": {"valence": 0.0, "conduction": 0.93}, "amorphous HfO₂": {"valence": -2.2, "conduction": 4.16}}, "TASK": {"Ge": {"valence": 0.0, "conduction": 0.73}, "amorphous HfO₂": {"valence": -1.46, "conduction": 3.86}}, "r²SCAN": {"Ge": {"valence": 0.0, "conduction": 0.26}, "amorphous HfO₂": {"valence": -1.35, "conduction": 3.1}}, "G₀W₀ from HSE06, in the bulk crystal, on HSE06's scale, with no like correction to the defect's levels": {"known_error": "G₀W₀'s edges aren't shown to be better than the hybrids'.", "Ge": {"valence": -0.51, "conduction": 0.27}}}, "binding_energy_eV": {"against a free H atom": {"with both in charge 0": {"HSE06": 2.78, "HISS": 2.89, "r²SCAN": 2.82}, "at the valence edge": {"HSE06": 2.78, "HISS": 2.89, "r²SCAN": 2.74}, "at mid-gap": {"HSE06": 2.52, "HISS": 2.78, "r²SCAN": 2.61}, "at the conduction edge": {"HSE06": 2.19, "HISS": 2.31, "r²SCAN": 2.48}}, "against interstitial H, as found at one place 5.3 Å into the Ge": {"at the valence edge, where HSE06 gives that the charge +1": {"HSE06": 1.56, "r²SCAN": 1.72}, "at mid-gap, where HSE06 gives that the charge +1": {"HSE06": 1.64, "r²SCAN": 1.72}, "at the conduction edge, where HSE06 gives that the charge −1": {"HSE06": 1.16, "r²SCAN": 1.57}}}, "reaction_energy_at_mid-gap_eV": {"exchanging atoms with H₂ molecules": {"HSE06": -0.26, "HISS": -0.51, "r²SCAN": -0.28}}, "effect on the gap of Ge": {"bare, it has a deep level in the gap; with the passivant, it is neutral across the gap": ["HSE06", "HISS"], "bare, it has the charge −1 across the gap, as a fixed charge or an ionised acceptor; with the passivant, it is neutral across the gap": ["r²SCAN"]}, "lowest_held_charges_as_the_Fermi_level_rises_through_that_gap": {"bare": {"HSE06": ["0", "−1"], "HISS": ["0", "−1"], "TASK": ["0", "−1"], "r²SCAN": ["−1"]}, "passivated": {"HSE06": ["0"], "HISS": ["0"], "r²SCAN": ["0"]}}, "charge_transition_levels_eV": {"bare": {"+1/0": {"HSE06": -0.27, "HISS": -0.1, "TASK": -0.35, "r²SCAN": -0.53}, "0/−1": {"HSE06": 0.08, "HISS": 0.35, "TASK": 0.07, "r²SCAN": -0.08}}, "passivated": "No deep level was found."}, "agreement_of_the_functionals": {"spread_of_the_binding_energy_at_mid-gap": "0.26 eV, or 10% of HSE06's binding energy", "all_give_the_reaction_with_the_elements_one_sign": true, "all_give_one_effect_on_the_gap": false}, "bare_at_mid-gap_in_HSE06": [{"charge": "−1", "net_spin_moment_mu_B": 0, "atoms": [{"atom": "Ge83", "bonds_angstrom": {"Ge80": 2.498, "Ge73": 2.507, "Ge86": 2.54}, "bond_angles_degrees": [94.1, 97.2, 98.4], "iao_charge": -0.04, "iao_charge_in_the_clean_stack": 0.07}, {"atom": "O111", "bonds_angstrom": {"Hf129": 1.991, "Hf142": 2.054}, "bond_angles_degrees": [159.3], "iao_charge": -0.79, "iao_charge_in_the_clean_stack": -0.79}, {"atom": "Hf160", "bonds_angstrom": {"O176": 1.996, "O183": 2.012, "O208": 2.033, "O156": 2.069, "O207": 2.27, "O184": 2.302}, "iao_charge": 1.55, "iao_charge_in_the_clean_stack": 1.55}, {"atom": "Hf119", "bonds_angstrom": {"O159": 2.016, "O195": 2.026, "O204": 2.064, "O148": 2.119, "O151": 2.234, "O190": 2.252}, "iao_charge": 1.55, "iao_charge_in_the_clean_stack": 1.56}, {"atom": "O125", "bonds_angstrom": {"Hf122": 2.066, "Hf153": 2.153, "Hf166": 2.346, "Hf202": 2.774}, "bond_angles_degrees": [81.3, 84.4, 100.4, 105.4, 124.0, 154.2], "iao_charge": -0.79, "iao_charge_in_the_clean_stack": -0.79}, {"atom": "O192", "bonds_angstrom": {"Hf153": 1.925, "Hf123": 1.997}, "bond_angles_degrees": [130.5], "iao_charge": -0.74, "iao_charge_in_the_clean_stack": -0.8}, {"atom": "Hf153", "bonds_angstrom": {"O192": 1.925, "O156": 2.096, "O178": 2.147, "O125": 2.153, "O173": 2.235, "O204": 2.43, "O158": 2.447}, "iao_charge": 1.54, "iao_charge_in_the_clean_stack": 1.56}, {"atom": "O198", "bonds_angstrom": {"Hf189": 2.018, "Hf202": 2.036, "Hf131": 2.276}, "bond_angles_degrees": [92.4, 104.3, 146.7], "iao_charge": -0.76, "iao_charge_in_the_clean_stack": -0.77}], "new_bonds_angstrom": {"O103–Hf199": 2.64, "Hf119–O148": 2.12, "Hf131–O198": 2.28}, "broken_bonds_angstrom": {"O111–Hf160": 3.09, "Hf119–O125": 2.98, "Hf119–O192": 3.19, "Hf153–O198": 2.97, "O176–Hf199": 2.97}, "largest_move_of_a_host_atom_angstrom": {"within 5 Å": 0.49, "beyond": 0.71}, "included_correction_for_periodic_images_eV": 0.01}], "passivated_in_HSE06": [{"charge": "0", "net_spin_moment_mu_B": 0, "atoms": [{"atom": "Ge83", "bonds_angstrom": {"H94": 1.518, "Ge80": 2.428, "Ge73": 2.432, "Ge86": 2.475}, "bond_angles_degrees": [104.9, 107.7, 108.1, 108.8, 110.7, 116.1], "iao_charge": 0.07, "iao_charge_in_the_clean_stack": 0.07}, {"atom": "H94", "bonds_angstrom": {"Ge83": 1.518}, "iao_charge": 0.01, "iao_charge_in_the_clean_stack": 0.01}], "distances_across_the_defect_angstrom": {"Ge83–H94": 1.52}, "largest_move_of_a_host_atom_angstrom": {"within 5 Å": 0.0, "beyond": 0.01}, "included_correction_for_periodic_images_eV": 0.0, "near_atoms_angstrom": {"Ge83": [-0.22, -0.12, -0.71], "H94": [0.22, 0.12, 0.71], "Ge73": [1.65, -1.08, -1.94], "O174": [0.57, 0.41, 2.67], "Ge86": [-1.93, -1.92, -0.67], "Ge80": [-1.13, 1.79, -1.9], "O120": [-2.56, 0.73, 1.43], "O136": [0.35, 2.68, 1.77], "O97": [-2.39, -2.19, 1.02], "Hf203": [2.15, 1.68, 2.19], "Hf205": [-1.21, 1.48, 2.93], "O181": [3.33, 0.41, 1.13], "O146": [-0.59, -1.74, 3.73], "O211": [2.51, -1.89, 2.87], "Ge65": [0.36, -2.54, -3.43], "Ge72": [-2.49, 0.46, -3.51], "Hf197": [1.21, -0.95, 4.05], "Ge78": [-0.98, -3.87, -1.82], "Ge77": [-3.74, -1.11, -2.15]}}], "hydrogen's_vibrations_in_r²SCAN": {"charge": "0", "stretches_with_only_that_bond's_atoms_moving_per_cm": [{"bond": "Ge83–H94", "length_angstrom": 1.517, "with_H": {"harmonic": 2129, "anharmonic_fundamental": 2022}, "with_D": {"harmonic": 1516, "anharmonic_fundamental": 1463}}], "harmonic_modes_of_its_H_with_all_other_atoms_held_per_cm": [541, 607, 2117], "their_zero_point_energy_eV": {"H": 0.202, "D": 0.143}}, "run_times": ["r²SCAN relaxation in our DFT code, 41 runs (214 to 216 atoms): 165 to 2,362 s each on 16 vCPUs (AMD EPYC, AMD EPYC 9755, Intel Xeon, Intel Xeon 6975P-C).", "search of the defect's forms with the learned potential PET-MAD, 4 runs (214 to 216 atoms): 178 to 267 s each on 16 vCPUs (AMD EPYC).", "r²SCAN single point with a search for lower states in our DFT code, 9 runs (214 to 216 atoms): 225 to 691 s each on 32 vCPUs (AMD EPYC, AMD EPYC 9755, Intel Xeon).", "r²SCAN rough single points on the proposed forms in our DFT code, 7 runs (214 to 216 atoms): 121 to 474 s each on 16 vCPUs (AMD EPYC, AMD EPYC 9755, Intel Xeon 6975P-C, Intel Xeon Platinum 8375C).", "HSE06 relaxation in our DFT code (215 atoms): 27 s on one H200.", "HSE06 single point with a search for lower states in our DFT code, 4 runs (214 to 215 atoms): 59 to 64 s each on one H200.", "HSE06 relaxation in our DFT code, 12 runs (214 to 216 atoms): 488 to 5,145 s each on 32 vCPUs (AMD EPYC, AMD EPYC 9755, Intel Xeon).", "HISS single point with a search for lower states in our DFT code, 4 runs (214 to 215 atoms): 76 to 97 s each on one H200.", "TASK single point with a search for lower states in our DFT code, 4 runs (214 to 215 atoms): 187 to 608 s each on 32 vCPUs (AMD EPYC, Intel Xeon).", "relaxations with a learned potential, and not DFT, 7 runs (215 to 216 atoms): 5 to 12 s each on one shared H100.", "HSE06 single point with a search for lower states in our DFT code (215 atoms): 1,403 s on 60 vCPUs (Intel Xeon).", "HISS single point with a search for lower states in our DFT code (215 atoms): 85 s on one H100.", "r²SCAN displacements of hydrogen in our DFT code (215 atoms): 812 s on 16 vCPUs (Intel Xeon).", "HSE06 single point with a search for lower states in our DFT code, 3 runs (216 atoms): 62 to 68 s each on one H100."]}